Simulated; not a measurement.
{"formula": "Ta3Ga2", "space_group": "P4/mbm", "property": "electron–phonon coupling and superconductivity", "method": {"name": "Harmonic phonons and their coupling to the electrons by linear response in PBEsol, with spin–orbit coupling, and then the isotropic Eliashberg equations, with an assumed μ* of 0.13, the conventional value (arXiv:cond-mat/9604124), which we take at the phonons' root mean square energy", "program": "dft", "known_error": "In our tests on 11 heavy superconductors it gave 0.4 to 3.4 times the measured transition temperatures, and typically 0.8 times."}, "notes": ["The mesh of phonons stands for a supercell 12 Å wide. The electrons' smearing of 0.4 eV, with which the phonons were calculated, can hide a weak charge-density wave. For the sums over the Fermi surface, the phonons and their coupling were interpolated onto a much denser mesh.", "With an eighth of the points on the mesh for the Fermi surface, λ comes out within 1%. The full mesh's density of states is within 3% of the converged one. The phonons' own mesh wasn't refined. At q = (0.5, 0, 0) and q = (0.5, 0, 0.5) in the reciprocal axes of the cell that is given, where a distortion would double the primitive cell, the phonons are merely interpolated, so an instability there could be missed.", "A transition temperature of zero means that none was found down to 0.1 K.", "It's in PBEsol since we don't run r²SCAN's linear response with spin–orbit coupling."], "caution": "Some of these results are doubtful; see the notes after them.", "structure": {"cell": {"a": 6.854, "c": 3.495}, "sites": [["Ta", "2a", 0, 0, 0], ["Ta", "4h", 0.1753, 0.6753, 0.5], ["Ga", "4g", 0.3744, 0.8744, 0]], "relaxed_in": "r²SCAN", "starting_structure": "a calculated one from the Materials Project"}, "values": {"electron_phonon_coupling_lambda": 0.2, "lambda_by_the_element_that_moves": {"Ta": 0.15, "Ga": 0.04}, "three_lowest_branches_share_of_lambda_percent": 20, "most_strongly_coupled_share_of_the_zone_that_gives_half_of_lambda_percent": 35, "superconducting_temperature_K": 0.0, "superconducting_temperature_at_other_mu_star_K": {"0.10": 0, "0.16": 0}, "superconducting_temperature_anisotropic_K": 0.0, "sommerfeld_coefficient_with_phonon_enhancement_mJ_per_K2_per_mol_of_formula_units": 4.6, "states_of_both_spins_at_fermi_level_per_eV_per_atom": 0.32, "plasma_energy_eV": 3.6, "root_mean_square_fermi_speed_1e6_m_per_s": 0.5, "coupling_weighted_logarithmic_mean_phonon_energy_meV": 15, "coupling_weighted_root_mean_square_phonon_energy_meV": 18, "lambda_times_mean_square_phonon_energy_meV2": 60, "phonon_energy_below_which_half_of_lambda_lies_meV": 14, "highest_phonon_energy_meV": 39}, "ground_state": {"method": "r²SCAN", "program": "dft", "energy_above_hull_meV_per_atom": 0, "magnetic_order": "none"}, "notes_on_the_results": {"notes": ["The values aren't for the structure given, but for the one to which it relaxes again in PBEsol without spin–orbit coupling, where its volume is 1.4% smaller."]}, "run_times": {"this_property": ["PBEsol single point, 2 runs (10 atoms): 5 s (72 k-points) and 13 s (500 k-points) on 4 vCPUs (AMD EPYC).", "PBEsol relaxation (10 atoms, 224 k-points, 5 steps): 15 s on 4 vCPUs (AMD EPYC).", "PBEsol+SOC DFPT electron–phonon coupling with its ground state, Boltzmann resistivity and Eliashberg equations (10 atoms, 216 k-points, 8-point q-mesh, 4,096-point fine k- and q-mesh): 3.1 h on 60 vCPUs (Intel Xeon).", "Together these used 184 vCPU-hours."]}}